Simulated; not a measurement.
{"property": "formation energy and charge levels of a defect in a 2D semiconductor or insulator", "host": "monolayer MoS₂ (2H)", "formula": "MoS2", "defect": "an adatom of Sb", "symbol": "Sb_ad", "series": ["Adatoms on monolayer MoS₂, with what is put in changing", "Monolayers with Sb as an adatom, with the host changing", "Sb_ad in monolayer MoS₂, with the biaxial strain changing"], "method": "Plane-wave PAW DFT in our DFT code, on a free-standing monolayer that repeats only in its plane, with no symmetry and no vibrations. r²SCAN+rVV10 made 99 rough relaxations in a cell of 48 sites at one k-point, from different sites, remade bonds, random moves and net spins, and from the lowest neutral shapes among 120 relaxations in the learned potential PET-MAD and in another. r²SCAN+rVV10 relaxed the lowest few at each charge in the main cell of 108 sites at Γ, and HSE06, which has no dispersion here, relaxed the lowest few of those, and each charge's shape at the next. r²SCAN+rVV10 also tried HSE06's lowest. rev-vdW-DF2 relaxed only r²SCAN+rVV10's lowest, or failing that HSE06's. Each of these three functionals has its own lattice, which is held. Forces were brought under 0.025 eV/Å. The charges from −2 to +2 were tried. The screened hybrid is a single point on HSE06's structure. It is r²SCAN with a share of exact exchange that follows the sheet's calculated screening, from 6% at short range to 100% at long range. Spin–orbit coupling is only in the values that name it, which are single points with any moment along the normal. Each listed charge's lowest state in the main cell was tested by our DFT code's search for lower electronic states. A charged cell is corrected to a lone defect by our own form of the dielectric-slab correction (after Komsa and others, Phys. Rev. X 4, 031044), with r²SCAN+rVV10's static polarisabilities and the far atoms' potentials.", "lab_check_and_known_error": "This kind missed its lab check for levels, sites and ionisation energies, and passed it for the type of doping. The levels were measured by tunnelling in Mo and W dichalcogenides on substrates, while these sheets are free, and are themselves uncertain by 0.1 to 0.35 eV. With spin–orbit shifts added, HSE06's one-electron levels missed 21 measured depths by 0.30 eV on average (14% of the gap, against a mark of 10%), mostly by being shallower, and ordered 87% of clearly different pairs rightly. Its charge transition levels missed 12 by 0.29 eV (15%), the screened hybrid's by 0.27 (14%), and both ordered only 55% rightly. HSE06 had the measured type of doping in 24 of 26 cases, and the site, shape or spin in 10 of 14, some of them measured on thicker crystals, and two hosts' ionisation energies missed by 3% on average. Before doubtful measurements were set aside those were 25 of 29, 10 of 15 and, for three hosts, 6%. No formation energy was checked against a measurement. In r²SCAN+rVV10, and mostly in Mo and W dichalcogenides, a cell about twice as large moved formation energies and levels by 0.02 eV on average (under 1% of the mean energy or gap), though a shallow carrier's can move by 0.2. In that functional VASP repeated 49 formation energies to 0.02 eV on average (0.7% of their mean size), and 99 levels to under 0.01 eV (0.3% of the gap). In 59 cases from across this kind, a search with three times the starts found an HSE06 state that was over 0.1 eV lower (4% of a typical gap) at 10 of 195 charges, by up to 0.85 eV, though at none in a Mo or W dichalcogenide.", "definitions": "A defect counts as named while its guests stay near their sites and no other atom leaves its own by most of a bond. Other defects of the same atoms, such as swaps, weren't searched in full. Charge transition levels are thermodynamic, between the lowest shapes and spins found at each charge, and include the weakly screened energy of charging a sheet in vacuum. Of the band gaps, only the screened hybrid's and G₀W₀'s have that energy too, so a level just beyond another method's edge (a negative depth) can be inside a free sheet's gap. The screened hybrid's depths can be a few tenths of an eV too large, as its gap is mostly wider than G₀W₀'s and lacks spin–orbit coupling. A substrate or a dielectric would narrow the gap, and make donors and acceptors shallower. A carrier spreads over the cell if its mean weight on the outer half of the atoms is over 60% of that on all. A charge that is only such a carrier isn't counted, and a method that doesn't hold a charge has no value for its levels. A defect that is positive at mid-gap acts as a donor, and one that is negative as an acceptor, while a neutral one may still be a deep trap. There two charges are given where a level lies within 0.1 eV, and a neutral defect's spread carrier counts as given up. The screening length is 2π times the in-plane polarisability. One-electron levels are Kohn–Sham eigenvalues above that method's valence band, aligned by the far atoms with no charge correction. They're among the ten bands on either side of the last filled one, less those that spread over the cell. Without spin or spin–orbit coupling each holds two electrons. HSE06's solid reservoirs have r²SCAN+rVV10's cells, which are scaled to its own minimum unless they hold layers, chains or molecules. In a limit that is rich in one of the host's elements, the monolayer sets the other's, and no further compound is considered. A method in which the monolayer is unstable against its elements has no such limits. Heights count from the bent sheet, and nearest atoms are in Å from the defect's middle, with z along the normal. Moments are Hirshfeld's. A small v is a vacancy.", "notes": ["Sb_ad(0) is counted, in r²SCAN+rVV10 and the runs that start from it, with a net spin of 1 μB and another shape. There: One Sb lies 2.38 Å beyond the sheet's outer plane of atoms, in line with a site of S along the normal, with 1 S at 2.39 Å.", "At the charge +2, HSE06 didn't hold a further hole at the defect.", "At the charge -2, r²SCAN+rVV10 didn't hold a further electron at the defect.", "In the screened hybrid the charge -1 is stable over less than 0.15 eV, which is within the method's error."], "host_values": {"lattice_constants_Å": {"HSE06": [3.15], "r²SCAN+rVV10": [3.172], "rev-vdW-DF2": [3.17]}, "bonds_in_HSE06_Å": {"Mo–S": [2.39]}, "band_gap_eV": {"HSE06": 2.22, "screened hybrid": 2.75, "r²SCAN+rVV10": 1.77, "rev-vdW-DF2": 1.73, "r²SCAN+rVV10 with spin–orbit coupling": 1.73, "G₀W₀ from r²SCAN, on HSE06's structure": 2.49}, "valence_band_from_the_vacuum_eV": {"HSE06": -6.38, "screened hybrid": -6.66, "r²SCAN+rVV10": -6.16, "rev-vdW-DF2": -6.16, "r²SCAN+rVV10 with spin–orbit coupling": -6.12}, "static_screening_length_in_r²SCAN+rVV10_Å": 42.2, "formation_energy_eV_per_formula_unit": {"HSE06": -2.92, "r²SCAN+rVV10": -2.78, "rev-vdW-DF2": -2.68}}, "formation_energy_when_neutral_eV": {"caution": "Some of these results are doubtful; see the notes after them.", "from solid Sb (R-3m)": {"HSE06": 2.46, "r²SCAN+rVV10": 2.51, "rev-vdW-DF2": 2.43}, "notes_on_the_results": {"caution": ["At the charge 0, r²SCAN+rVV10 has another shape or spin than HSE06, and rev-vdW-DF2 starts from that."]}}, "energy_released_as_the_free_neutral_atom_joins_the_sheet_eV": {"HSE06": 0.04, "r²SCAN+rVV10": 0.28, "rev-vdW-DF2": 0.5}, "charge_with_the_Fermi_level_at_mid_gap": {"HSE06": "0", "screened hybrid": "0", "r²SCAN+rVV10": "0", "rev-vdW-DF2": "0"}, "charges_stable_within_the_gap": {"HSE06": [1, 0], "screened hybrid": [1, 0, -1]}, "charge_transition_levels": [{"transition": "(+1/0)", "caution": "Some of these results are doubtful; see the notes after them.", "from_the_vacuum_eV": {"HSE06": -5.51, "screened hybrid": -5.5, "r²SCAN+rVV10": -5.46, "rev-vdW-DF2": -5.65, "r²SCAN+rVV10 with spin–orbit coupling": -5.52}, "above_the_valence_band_eV": {"HSE06": 0.86, "screened hybrid": 1.16, "r²SCAN+rVV10": 0.7, "rev-vdW-DF2": 0.51, "r²SCAN+rVV10 with spin–orbit coupling": 0.61}, "below_the_conduction_band_eV": {"HSE06": 1.36, "screened hybrid": 1.59, "r²SCAN+rVV10": 1.07, "rev-vdW-DF2": 1.22, "r²SCAN+rVV10 with spin–orbit coupling": 1.12}, "notes_on_the_results": {"caution": ["At the charge 0, r²SCAN+rVV10 has another shape or spin than HSE06, and rev-vdW-DF2 starts from that."]}}, {"transition": "(0/-1)", "caution": "Some of these results are doubtful; see the notes after them.", "from_the_vacuum_eV": {"HSE06": -3.9, "screened hybrid": -4.05, "r²SCAN+rVV10": -4.21, "rev-vdW-DF2": -4.44, "r²SCAN+rVV10 with spin–orbit coupling": -4.2}, "above_the_valence_band_eV": {"HSE06": 2.48, "screened hybrid": 2.61, "r²SCAN+rVV10": 1.95, "rev-vdW-DF2": 1.72, "r²SCAN+rVV10 with spin–orbit coupling": 1.92}, "below_the_conduction_band_eV": {"HSE06": -0.26, "screened hybrid": 0.14, "r²SCAN+rVV10": -0.18, "rev-vdW-DF2": 0.0, "r²SCAN+rVV10 with spin–orbit coupling": -0.2}, "notes_on_the_results": {"caution": ["At the charge 0, r²SCAN+rVV10 has another shape or spin than HSE06, and rev-vdW-DF2 starts from that."]}}], "agreement_of_the_methods": "HSE06, r²SCAN+rVV10 and rev-vdW-DF2 agree on the sign of the formation energy from the elements, and span 0.08 eV, or 3% of the largest. HSE06, screened hybrid, r²SCAN+rVV10 and rev-vdW-DF2 agree on its charge at mid-gap. From the vacuum, the 4 functionals' (+1/0) levels span 0.19 eV, or 9% of HSE06's gap. From the vacuum, the 4 functionals' (0/-1) levels span 0.54 eV, or 24% of HSE06's gap.", "states": [{"charge": 1, "method": "HSE06", "net_spin_μB": 2, "structure": "One Sb lies 2.44 Å beyond the sheet's outer plane of atoms, in line with a site of S along the normal, with 1 S at 2.48 Å.", "largest_moments_μB": ["Sb 1.74"], "Bader_charges_e": ["Sb +0.66"], "one_electron_levels_in_the_gap_eV": {"HSE06": ["1.96: up, empty, 34% on S, 34% on Sb, 32% on Mo", "1.49 (×2): down, empty, 66% on Sb, 19% on S, 15% on Mo"], "r²SCAN+rVV10 with spin–orbit coupling": ["0.85: empty", "1.18: empty", "1.52: empty"]}, "charge_correction_eV": 0.95, "nearest_atoms": ["Sb 0.00 0.00 4.00", "S 0.00 0.01 1.52", "S -1.59 -2.74 1.56", "S 1.59 -2.74 1.56", "S -3.17 0.01 1.56", "S 3.17 0.01 1.56", "S -1.58 2.75 1.56", "S 1.59 2.75 1.56"]}, {"charge": 0, "method": "HSE06", "net_spin_μB": 3, "structure": "One Sb lies 3.48 Å beyond the sheet's outer plane of atoms, in a hollow, with 3 S at 3.93 Å. No covalent bond's length joins the Sb to the sheet.", "largest_moments_μB": ["Sb 2.83"], "Bader_charges_e": ["Sb +0.04"], "one_electron_levels_in_the_gap_eV": {"HSE06": ["0.23 (×2): up, filled, 94% on Sb", "0.42: up, filled, 77% on Sb, 14% on S, 10% on Mo"], "r²SCAN+rVV10 with spin–orbit coupling": ["0.27: filled", "0.90: filled", "1.11: filled", "1.59: empty"]}, "nearest_atoms": ["Sb 0.00 0.00 5.04", "S -1.57 0.91 1.55", "S 0.01 -1.82 1.55", "S 1.58 0.91 1.55", "S -3.14 -1.82 1.55", "S 0.01 3.64 1.55", "S 3.16 -1.82 1.55"], "next_states_found": [{"higher_by_eV": {"HSE06": 0.15}, "net_spin_μB": 1, "structure": "One Sb lies 2.39 Å beyond the sheet's outer plane of atoms, in line with a site of S along the normal, with 1 S at 2.40 Å."}]}, {"charge": -1, "method": "HSE06", "net_spin_μB": 0, "structure": "One Sb lies 2.34 Å beyond the sheet's outer plane of atoms, in line with a site of S along the normal, with 1 S at 2.31 Å.", "Bader_charges_e": ["Sb +0.07"], "one_electron_levels_in_the_gap_eV": {"HSE06": ["1.60 (×2): filled, 56% on Sb, 22% on S, 22% on Mo"], "r²SCAN+rVV10 with spin–orbit coupling": ["1.24 (×2): filled", "1.48 (×2): filled"]}, "charge_correction_eV": 0.85, "nearest_atoms": ["Sb 0.00 0.00 3.88", "S 0.00 0.00 1.56", "S -1.56 -2.71 1.54", "S 1.56 -2.71 1.54", "S 3.13 0.01 1.54", "S 1.57 2.71 1.54", "S -3.13 0.01 1.54", "S -1.57 2.71 1.54"]}], "lowest_neutral_shapes_of_the_search": [{"method": "r²SCAN+rVV10, roughly, in the small cell", "above_the_lowest_eV": 0.0, "net_spin_μB": 1, "structure": "One Sb lies 2.39 Å beyond the sheet's outer plane of atoms, in line with a site of S along the normal, with 1 S at 2.39 Å."}, {"method": "r²SCAN+rVV10, roughly, in the small cell", "above_the_lowest_eV": 0.02, "net_spin_μB": 3, "structure": "One Sb lies 2.92 Å beyond the sheet's outer plane of atoms, in a hollow, with 3 S at 3.44 Å. No covalent bond's length joins the Sb to the sheet."}, {"method": "r²SCAN+rVV10, roughly, in the small cell", "above_the_lowest_eV": 0.4, "net_spin_μB": 1, "structure": "One Sb lies 2.56 Å beyond the sheet's outer plane of atoms, in a hollow, with 3 S at 3.09, 3.12 and 3.18 Å."}], "run_times": ["r²SCAN+rVV10 single point in our DFT code (48 atoms): 16 s on 4 vCPUs (AMD EPYC).", "r²SCAN+rVV10 rough relaxations of the search, up to eight in turn, in our DFT code, 18 runs (49 atoms): 45 to 13,392 s each on 4 vCPUs (AMD EPYC, Intel Xeon).", "relaxations with a learned potential, and not DFT (49 atoms): 11 s on one shared H100.", "relaxations with the learned potential PET-MAD, and not DFT (49 atoms): 88 s on 16 vCPUs (Intel Xeon).", "r²SCAN+rVV10 single point in our DFT code, 5 runs (108 to 109 atoms): 24 to 75 s each on 16 vCPUs (AMD EPYC).", "r²SCAN+rVV10 relaxation in our DFT code, 10 runs (109 atoms): 39 to 200 s each on 16 vCPUs (AMD EPYC, Intel Xeon).", "HSE06 single point in our DFT code (108 atoms): 13 s on one H200.", "HSE06 relaxation in our DFT code, 3 runs (109 atoms): 14 to 28 s each on one H100.", "HSE06 relaxation in our DFT code, 4 runs (109 atoms): 16 to 27 s each on one H200.", "HSE06 search for a lower electronic state in our DFT code (109 atoms): 23 s on one H200.", "r²SCAN+rVV10 search for a lower electronic state in our DFT code, 4 runs (109 atoms): 100 to 281 s each on 16 vCPUs (AMD EPYC).", "screened hybrid single point in our DFT code (108 atoms): 22 s on one H200.", "screened hybrid single point with a search for a lower electronic state in our DFT code, 3 runs (109 atoms): 31 to 60 s each on one H200.", "rev-vdW-DF2 single point in our DFT code (108 atoms): 21 s on 16 vCPUs (AMD EPYC).", "rev-vdW-DF2 relaxation with a search for a lower electronic state in our DFT code, 3 runs (109 atoms): 42 to 201 s each on 16 vCPUs (AMD EPYC).", "r²SCAN+rVV10 spin–orbit single point in our DFT code (108 atoms): 10 s on one H200.", "r²SCAN+rVV10 spin–orbit single point with a search for a lower electronic state in our DFT code, 2 runs (109 atoms): 40 to 41 s each on one H100.", "HSE06 search for a lower electronic state in our DFT code, 2 runs (109 atoms): 24 to 43 s each on one H100.", "r²SCAN+rVV10 spin–orbit single point with a search for a lower electronic state in our DFT code (109 atoms): 20 s on one H200."]}